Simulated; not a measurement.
{"formula": "Zr4TiRh5", "space_group": "P4/mmm", "property": "optical response and colour of a metal", "method": {"name": "r²SCAN", "program": "dft", "known_error": "In our tests on 21 metals, its reflectance near 633 nm missed the measured one by 4 percentage points in the median, but by 19 to 28 in copper, TiN and AuAl₂, and in an earlier test by 38 in VN."}, "notes": ["The spectrum is that of independent particles, without local fields or spin–orbit coupling. The free electrons' damping isn't calculated, but taken as 0.1 eV. The transitions between bands are smeared by 0.1 eV, and their lifetimes, which would smooth peaks and dips, are left out.", "A reflectance is a flat surface's at normal incidence, and the colour is that of its mirror reflection in daylight. They and ε are means over polarisations. The film is free-standing and has that mean ε, and the sunlight is AM1.5G. The sphere is far smaller than the wavelength, and a value for a range is a mean over photon energy. The dip is the lowest clear local minimum from 390 to 750 nm, and its place is only rough.", "The lowest plasmon is taken as the first energy at which ε₁ rises through zero with an ε₂ under 2, or under 5 if that zero is sharp. The strongest peak of energy loss can lie far higher. Over 8 eV ε₁ often grazes zero, so the plasmon can be many eV wide, and another zero could have counted. Its energy hasn't been tested against measurement."], "values": {"unscreened_plasma_energy_of_free_electrons_eV": 4.87, "least_unscreened_plasma_energy_over_polarisations_eV": 4.45, "polarisation_of_plasmon_and_onset": "across c", "lowest_plasmon_eV": 11.48, "interband_onset_eV": null, "reflectance_percent": {"450 nm": 44, "550 nm": 46, "633 nm": 51, "650 nm": 52}, "permittivity_at_633_nm": {"ε1": -1.6, "ε2": 15}, "dip_in_reflectance": {"wavelength_nm": 480, "reflectance_percent": 42}, "interband_ε2": {"0.5 eV": 76, "0.75 eV": 37, "1 eV": 26, "1.25 eV": 23, "1.5 eV": 18, "2 eV": 14, "3 eV": 15, "5 eV": 12}, "plasmonic_quality_−ε1/ε2_at_633_nm": 0.11, "colour_CIELAB": {"L*": 73, "a*": 4, "b*": 2, "C*": 4}, "sunlight_absorbed_by_an_opaque_piece_percent": 40, "daylight_through_a_10_nm_film_percent": 31, "width_of_hyperbolic_range_eV": 0.0, "absorption_of_a_small_sphere_in_water_um2_per_um3": {"400 to 700 nm": 15, "700 to 1350 nm": 6.2}, "mean_interband_ε2_from_800_to_2500_nm": 31}, "structure": {"cell": {"a": 3.135, "c": 17.311}, "sites": [["Zr", "2g", 0, 0, 0.1934], ["Zr", "2g", 0, 0, 0.3981], ["Ti", "1a", 0, 0, 0], ["Rh", "1d", 0.5, 0.5, 0.5], ["Rh", "2h", 0.5, 0.5, 0.0853], ["Rh", "2h", 0.5, 0.5, 0.2983]], "relaxed_in": "r²SCAN", "starting_structure": "a calculated one from the Alexandria database"}, "ground_state": {"method": "r²SCAN", "program": "dft", "energy_above_hull_meV_per_atom": 98, "magnetic_order": "none"}, "notes_on_the_results": {"notes": ["The free electrons' plasma energy is 4.87 eV (5.1 across c and 4.4 along c). The plasmon is given for light polarised across c, where the crystal conducts best. That polarisation's ε₁ first rises through zero at 2.07 eV, but with an ε₂ of 15 that is too damped to count as a plasmon. The lowest zero that is sharp, or has little loss, is the plasmon at 11.48 eV.", "Up to 8 eV, the mean ε₂ of the transitions between bands has a local peak of 20 at 3.8 eV. For light polarised across c, the ε₂ of the transitions between bands is already over 1 at 0.3 eV, the lowest energy that is looked at, so no onset is given. A clear window, in which it stays under 1 just above the plasmon, is looked for only where the plasmon lies under 5 eV.", "At 633 nm, depending on the polarisation, it reflects 52% across c and 48% along c, a contrast of 4 points.", "The absorption of a small sphere of it in water has no strong, clear peak between 0.5 and 5 eV, but rises to 44 μm² per μm³ by 5 eV. The sphere's plasmon needs ε₁ near −3.5 and a small ε₂.", "From 3.93 eV to 4.13 eV, ε₁ is negative for one polarisation and positive for another. But to count as hyperbolic it has to be larger in size than ε₂ in both, and no such range is 0.05 eV wide. Within that stretch it comes nearest at 4.00 eV, where ε is −1.0 + 19i across c and 0.99 + 19i along c."]}, "run_times": {"this_property": ["r²SCAN single point with independent-particle optics (10 atoms, 392 k-points, 176 bands, k·p interpolation between the k-points): 84 s on 4 vCPUs (AMD EPYC)."]}}